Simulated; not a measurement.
{"step": "Al(iPr-amd)(CH3)2* → Al(iPr-amd)(CH3)* + CH3*", "abbreviations": {"iPr-amd": "N,N'-diisopropylacetamidinate, C8H17N2"}, "face": "Cu(111)", "about": "Part of a network of reactions for the thermal atomic layer deposition of Cu on itself. The slab was cut from the crystal at rev-vdW-DF2's lattice (a = 3.608 Å), and is 6.2 Å thick, with its lowest 50% of atoms held. In rev-vdW-DF2's tests of this slab with Cl, CO and an adatom, a finer k-mesh than the energies' moved an energy of adsorption by up to 0.02 eV (1.4%), a wider cell (where the site was the same) by 0.03 eV (2.2%), and more held layers by 0.04 eV (3.0%), where the percentages are of those energies' mean size.", "method": "Plane-wave PAW DFT in our DFT code. rev-vdW-DF2 made the structures and vibrations, from starts that learned potentials proposed, and r²SCAN+rVV10, optB88-vdW and RPBE are single points on those structures. optB88-vdW is close kin to rev-vdW-DF2, so their agreement shows little, and RPBE has no dispersion, so it binds large fragments too weakly. A star marks what is adsorbed. Each fragment is alone in its cell on a clean face, where a film that grows is crowded and rough. Energies are electronic, with no zero-point energy unless they say so. The slab is Cu100, with its lowest 50 atoms held, in a cell of 1.41 nm² by 25 Å, with a dipole correction. Its k-mesh is 2×2 shifted for structures and 3×3 shifted for energies, which are extrapolated from a Gaussian smearing of 0.2 eV. Each energy had a search for lower electronic states. rev-vdW-DF2's also tested for a magnet, and the other methods have spin only where it found one. Wavenumbers are with the slab held still, so by the reduced mass the stretch of a bond to one of its atoms is too low, by up to about half where that atom is much the lighter. Reactants and products are each at their lowest found, and apart, from runs that aren't among those timed here. Free molecules and solids were relaxed in rev-vdW-DF2 too, in cells and meshes of their own, and each method has one cutoff for them and the slab. Atoms count as bonded within 1.22 times the sum of their covalent radii plus 0.1 Å, and hollows of different stacking aren't told apart.", "search": "The learned potential PET-MAD began 18 scans and 40 guesses with the bonds half made, and refined the lowest, which it also tried at 24 other places. Another learned potential climbed from 32 copies of the lowest tops. DFT tried 4 of the lowest paths, and a lower one may exist. Moves between sites and conformers are taken to be faster than the step. One calculator jumped between all these structures, which is the likely cause of any warning on its trajectory's energy.", "known_errors": ["Against 15 barriers of small molecules on Ru, Rh, Ir and NiAl, derived from measurements (three are those of functionals that match molecular beams, one of them RPBE), the mean absolute error was 0.41 eV (46% of the mean size) in rev-vdW-DF2, 0.50 (55%) in r²SCAN+rVV10, 0.35 (39%) in optB88-vdW and 0.16 (18%) in RPBE. On average rev-vdW-DF2 put the 7 from the gas 0.56 eV (77%) too low, the 5 splittings on the surface 0.29 eV (31%) too low and the 3 recombinations 0.28 eV (22%) too high. In rev-vdW-DF2, 29 differences between them of over 0.2 eV (0.87 on average) were 58% off, and 86% had the right sign. So rev-vdW-DF2 missed our pass mark (0.2 eV and 25%, with differences under 50% off and 85% right in sign). RPBE met it. Trends between faces are barely tested. No measured case had a halogen, a precursor or a large ligand, or was on Mo or a silicide.", "In all 26 whole reactions that were checked against tabulated enthalpies (of metal halides, carbonyls and RuO₄), all four methods put the way from the gaseous precursor to the film too far uphill, by a mean 1.6 to 1.9 eV a molecule (47% to 57% of the mean size). Their spread doesn't show this error, and how it's shared among the steps is unknown.", "A random 162 steps were searched again on PET-MAD alone, about three times as hard and from another seed. In rev-vdW-DF2 its top was over 0.1 eV lower (about 14% of a typical barrier) in 24, and that much higher in 11. Only 10 of the lower ones were converged saddles that lead to the products, and those were at most 0.5 eV lower.", "As a test of the program alone, VASP made r²SCAN+rVV10 single points on the same structures for 1099 steps of smaller fragments without spin. Its barriers differed from our DFT code's by a mean 0.004 eV (0.6% of their mean size), and by at most 0.03."], "outcome": "The top is a saddle that was converged on DFT's forces, with a negative curvature along its mode. DFT relaxations from its two sides gave the structures before and after it. Those could stop at 0.05 eV/Å, so either may be a shelf and no true minimum.", "top_above_the_reactants_eV": {"rev-vdW-DF2": 0.71, "r²SCAN+rVV10": 0.56, "optB88-vdW": 0.8, "RPBE": 1.46, "range": "0.90 eV, 102% of their mean size (0.24 eV without RPBE)"}, "top_above_the_free_molecule_eV": {"rev-vdW-DF2": -0.23, "r²SCAN+rVV10": -0.67, "optB88-vdW": -0.37, "RPBE": 2.05, "range": "2.72 eV, 328% of their mean size (0.44 eV without RPBE)", "signs": "differ, but only by RPBE's"}, "reaction_energy_eV": {"rev-vdW-DF2": -0.07, "r²SCAN+rVV10": -0.3, "optB88-vdW": 0.07, "RPBE": 0.36, "range": "0.66 eV, 330% of their mean size (0.37 eV without RPBE)", "signs": "differ"}, "rates": {"about": "By transition-state theory, at kT/h over the highest in free energy of the top and the two sides, with no tunnelling, diffusion or count of equivalent paths. Where two fragments meet, a constant is per site, and is to be multiplied by both coverages. The adsorbate's atoms vibrate harmonically on a rigid slab, with imaginary modes and those under 50 cm⁻¹ raised to that, which understates the entropy of what is loosely bound.", "°C": [200, 300, 400], "forward": {"rev-vdW-DF2_zero_point_change_to_the_top_eV": 0.02, "rev-vdW-DF2_prefactor_over_the_top_at_300_°C_per_s": "9.1e+10", "log10_rate_constant_per_s": {"rev-vdW-DF2": [3.2, 4.5, 5.5], "r²SCAN+rVV10": [4.8, 5.8, 6.6], "optB88-vdW": [2.2, 3.7, 4.8], "RPBE": [-4.8, -2.1, -0.2], "range": [9.6, 7.9, 6.8], "range_without_RPBE": [2.6, 2.1, 1.8]}}, "backward": {"rev-vdW-DF2_zero_point_change_to_the_top_eV": 0.04, "rev-vdW-DF2_prefactor_over_the_top_at_300_°C_per_s": "4.9e+11", "log10_rate_constant_per_s": {"rev-vdW-DF2": [3.0, 4.5, 5.6], "r²SCAN+rVV10": [2.2, 3.8, 5.0], "optB88-vdW": [3.5, 4.9, 5.9], "RPBE": [-0.4, 1.7, 3.2], "range": [3.9, 3.2, 2.7], "range_without_RPBE": [1.3, 1.1, 0.9]}}, "from_the_gas": {"about": "Of an ideal gas that is trapped at every collision, and then either leaves or takes this step, on 15 sites a nm².", "collisions_per_site_and_s_at_10_Pa": [5700.0, 5200.0, 4800.0], "log10_chance_per_collision": {"rev-vdW-DF2": [-5.5, -5.8, -5.9], "r²SCAN+rVV10": [-0.9, -1.9, -2.7], "optB88-vdW": [-3.9, -4.5, -4.8], "RPBE": [-29.7, -25.8, -23.0], "range": [28.8, 23.9, 20.3], "range_without_RPBE": [4.6, 3.9, 3.2]}}}, "in_rev-vdW-DF2": {"apart": {"Al(iPr-amd)(CH3)2*": "no bond to the slab", "Al(iPr-amd)(CH3)*": "Al to 3 Cu", "CH3*": "C to 3 Cu"}, "along_the_path": {"before": {"eV_against_the_top_on_the_structures_mesh": -0.31, "parting_Al1–C2_Å": 2.0, "bonded": "Al to 3 Cu; N to 1 Cu (×2)"}, "top": {"eV_against_the_top_on_the_structures_mesh": 0.0, "parting_Al1–C2_Å": 2.43, "bonded": "Al to 3 Cu; C to 1 Cu; N to 1 Cu"}, "after": {"eV_against_the_top_on_the_structures_mesh": -0.69, "parting_Al1–C2_Å": 4.39, "bonded": "Al to 3 Cu; C to 3 Cu"}}, "at_the_top": {"bonds_to_the_slab_Å": {"Al1–Cu(s)": [2.46, 2.63, 2.7], "C2–Cu(s)": [2.07], "N15–Cu(s)": [2.23]}, "own_bonds_Å": {"Al1–C2": 2.43, "Al1–C6": 1.98, "C10–C14": 1.51, "Al1–N15": 2.45, "C14–N15": 1.34, "N15–C16": 1.48, "C16–C18": 1.53, "C16–C22": 1.54, "Al1–N26": 1.91, "C14–N26": 1.34, "N26–C27": 1.48, "C27–C29": 1.53, "C27–C33": 1.53}, "bader_charge_e": 0.23, "bader_charges_e": {"Al1": 2.15, "C2": -0.42, "C6": -0.67, "C10": 0.02, "C14": 0.98, "N15": -1.17, "C16": 0.33, "C18": 0.02, "C22": 0.01, "N26": -1.36, "C27": 0.35, "C29": 0.01, "C33": 0.03}, "work_function_eV": {"clean": 5.04, "with_it": 4.01}, "d_band_centre_of_the_bonded_atoms_when_clean_eV": -2.45, "largest_move_of_a_slab_atom_Å": 0.32, "wavenumbers_cm-1": "136i 30 42 52 58 79 84 108 116 117 130 146 148 167 172 182 187 207 220 225 232 237 259 265 289 325 358 373 381 415 419 436 480 561 578 593 611 622 649 681 691 759 815 856 892 899 912 924 925 981 1008 1042 1096 1104 1118 1121 1139 1161 1172 1179 1289 1296 1310 1330 1337 1344 1347 1361 1363 1368 1389 1399 1402 1408 1413 1418 1423 1431 1434 1441 1445 1448 1451 1461 1472 2781 2886 2894 2897 2898 2910 2941 2943 2946 2959 2972 2985 2990 3000 3006 3007 3008 3009 3014 3019 3045 3053 3095", "structure_Å": "Al1 0.00 0.00 2.13; C2 0.41 2.39 2.32; H3 1.29 3.05 2.34; H4 0.52 1.76 3.22; H5 -0.50 2.98 2.50; C6 -1.64 0.11 3.24; H7 -1.39 -0.05 4.31; H8 -2.11 1.10 3.14; H9 -2.38 -0.64 2.94; C10 2.16 -2.63 4.29; H11 2.73 -1.96 4.94; H12 1.48 -3.22 4.92; H13 2.85 -3.32 3.80; C14 1.38 -1.86 3.26; N15 0.38 -2.39 2.53; C16 -0.37 -3.59 2.99; H17 -1.09 -3.77 2.16; C18 -1.23 -3.31 4.23; H19 -0.62 -3.06 5.11; H20 -1.81 -4.21 4.48; H21 -1.93 -2.49 4.05; C22 0.44 -4.88 3.14; H23 0.88 -5.01 4.14; H24 1.25 -4.94 2.40; H25 -0.22 -5.75 2.96; N26 1.61 -0.56 3.00; C27 2.77 0.23 3.44; H28 2.78 1.09 2.75; C29 4.14 -0.45 3.28; H30 4.92 0.32 3.25; H31 4.39 -1.14 4.09; H32 4.19 -1.00 2.32; C33 2.59 0.79 4.86; H34 1.63 1.32 4.96; H35 3.40 1.51 5.08; H36 2.63 0.00 5.62; Cu(s) -0.99 -0.30 -0.10; Cu(s) 1.61 -0.27 -0.02; Cu(s) 0.31 1.88 0.31; Cu(s) 0.34 -2.44 0.31"}}, "notes": ["Whatever has over nine atoms other than H is in a wider cell than the rest. Each energy is taken against its own cell's clean slab.", "In RPBE the reactant lies above the free molecule at this structure, so that method's rates here mean little.", "No barrier was sought between the gas and its adsorbed state."], "run_times": ["a search for a fragment's poses with the learned potential PET-MAD (136 atoms): 1,948 s on 16 vCPUs (Intel Xeon).", "a search for a step's saddles with the learned potential PET-MAD (136 atoms): 3,813 s on 16 vCPUs (AMD EPYC).", "rev-vdW-DF2 search for a saddle and its ends in our DFT code, with the learned potential PET-MAD choosing the steps, 2 runs (136 atoms): 1,714 to 3,965 s each on 16 vCPUs (AMD EPYC, Intel Xeon).", "rev-vdW-DF2 relaxation of a slab in our DFT code (100 atoms): 52 s on 16 vCPUs (AMD EPYC).", "rev-vdW-DF2 single point on a slab in our DFT code, with a search for lower electronic states, 3 runs (100 to 136 atoms): 39 to 863 s each on 16 vCPUs (AMD EPYC, Intel Xeon).", "r²SCAN+rVV10 single point on a slab in our DFT code, with a search for lower electronic states, 2 runs (100 to 136 atoms): 264 to 452 s each on 16 vCPUs (AMD EPYC).", "optB88-vdW single point on a slab in our DFT code, with a search for lower electronic states, 2 runs (100 to 136 atoms): 184 to 194 s each on 16 vCPUs (AMD EPYC, Intel Xeon).", "RPBE single point on a slab in our DFT code, with a search for lower electronic states, 2 runs (100 to 136 atoms): 118 to 189 s each on 16 vCPUs (Intel Xeon).", "searches for saddles and their ends with a learned potential, and not DFT (136 atoms): 36 s on one shared H100.", "rev-vdW-DF2 force constants of an adsorbate by finite differences in our DFT code, 6 runs (136 atoms): 1,314 to 1,577 s each on 16 vCPUs (AMD EPYC)."]}